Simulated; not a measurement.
{"formula": "Ta8Nb2Al", "space_group": "P-1", "property": "Bader charges", "method": {"name": "r²SCAN, with Bader's analysis of the density", "program": "our DFT code", "known_error": "In our tests on over 100 crystals, our DFT code's and VASP's mean charges of an element differed by 0.01 e in the median, and by about 0.3 e at most, in perchlorates, where our DFT code's match a calculation with all the electrons."}, "notes": ["Sites are numbered by element in the order of the structure's list, and are given only where an element's atoms differ by 0.05 e or more.", "A Bader charge is not an oxidation state: in a salt it's usually smaller, and in an alloy it also counts how the atoms share the space.", "Our own script averages the atoms' charges, and gives any maximum of the density on a bond between two like atoms of a non-metal or metalloid to those atoms.", "Electrons between the atoms, as in an electride, count as an atom's unless the density has a maximum there.", "The values leave out spin–orbit coupling."], "structure": {"cell": {"a": 2.851, "b": 7.167, "c": 9.749, "alpha": 92.11, "beta": 95.99, "gamma": 97.58}, "sites": [["Ta", "2i", 0.1754, 0.6358, 0.9099], ["Ta", "2i", 0.2576, 0.4519, 0.3637], ["Ta", "2i", 0.3549, 0.2725, 0.8185], ["Ta", "2i", 0.4503, 0.0916, 0.273], ["Nb", "2i", 0.0823, 0.8164, 0.4521], ["Al", "1a", 0, 0, 0]], "relaxed_in": "r²SCAN", "starting_structure": "a calculated one from the Alexandria database"}, "values": {"mean_charges_e": {"Ta": -0.03, "Nb": 0.15, "Al": -0.06}, "charges_of_unlike_sites_e": {"Ta1": 0.01, "Ta2": -0.01, "Ta3": -0.05, "Ta4": -0.07}, "mean_basin_volumes_Å3": {"Ta": 18.3, "Nb": 17.0, "Al": 15.5}}, "ground_state": {"method": "r²SCAN", "program": "our DFT code", "energy_above_hull_meV_per_atom": 56, "magnetic_order": "none"}, "run_times": {"this_property": ["Our DFT code, r²SCAN single point with Bader charges (11 atoms, 510 k-points): 32 s on 16 vCPUs (AMD EPYC)."]}}